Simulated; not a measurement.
{"formula": "AuAsS", "space_group": "Pca2_1", "property": "Seebeck coefficient against doping and temperature", "of": {"carriers": "holes"}, "method": {"name": "Boltzmann equation at a constant relaxation time, on r²SCAN's bands with spin–orbit coupling and without rVV10", "program": "The DFT code and BoltzTraP2 26.3.1", "known_error": "In our tests on 18 doped crystals with gaps under 1 eV in r²SCAN, it missed 76 measured coefficients by 24 μV/K in the median, and nine in ten by under 100."}, "notes": ["BoltzTraP2 interpolated the bands from 416 k-points that symmetry leaves distinct, and misses further points near the edges by about 3 meV.", "The undoped values hang on the gap, and the coefficient above all on the assumption that electrons and holes have the same relaxation time. At 300 K they hold only for a perfect crystal, since a real one's defects can outnumber so few carriers. At 300 K the coefficient can be tens of μV/K off, since the sums count no state over 18 kT from the Fermi level.", "Each mass is that of one parabolic band with as many holes and the same conductivity or Seebeck coefficient. Those are of the holes alone, and count the undoped crystal's own among them.", "The values without an axis are for grains of all orientations side by side.", "While one sign of carrier conducts, the coefficient depends on how the relaxation time changes with energy, and not on its length. The second set of values has scattering in proportion to the density of states, which in doped crystals missed measurements by more, nearly always falling short, and sometimes had the wrong sign.", "The highest power factor is sought among the dopings of 10¹⁷ to 10²¹ per cm³ that give the coefficient the carriers' own sign, and leave the Fermi level within 0.5 eV of the gap.", "Doping only moves the Fermi level in the static crystal's bands, which is crude at 10²¹ per cm³. Phonon drag and polarons are left out, and whether the crystal can be so doped or so heated isn't calculated."], "caution": "Some of these results are doubtful; see the notes after them.", "values": {"net_doping_per_cm3": [1e+18, 1e+19, 1e+20, 1e+21], "seebeck_coefficient_microvolt_per_K": {"300 K": [549, 352, 171, 45], "600 K": [386, 439, 250, 80], "900 K": [35, 275, 289, 108]}, "seebeck_coefficient_with_scattering_by_density_of_states_microvolt_per_K": {"300 K": [479, 285, 118, 33], "600 K": [77, 375, 200, 59], "900 K": [-148, 76, 240, 80]}, "seebeck_coefficient_by_axis_microvolt_per_K": {"a": {"300 K": [555, 359, 178, 49], "600 K": [546, 450, 258, 86], "900 K": [333, 417, 299, 114]}, "b": {"300 K": [567, 369, 179, 32], "600 K": [179, 432, 245, 58], "900 K": [-227, 54, 269, 87]}, "c": {"300 K": [529, 333, 154, 42], "600 K": [242, 418, 234, 75], "900 K": [-102, 163, 274, 102]}}, "conductivity_over_relaxation_time_1e18_per_ohm_m_s": {"300 K": [0.05, 0.5, 4.8, 40], "600 K": [0.067, 0.45, 4.4, 38], "900 K": [0.5, 0.64, 4.0, 35]}, "conductivity_over_relaxation_time_by_axis_1e18_per_ohm_m_s": {"a": {"300 K": [0.082, 0.82, 8.1, 75], "600 K": [0.1, 0.79, 7.8, 72], "900 K": [0.59, 1.0, 7.4, 67]}, "b": {"300 K": [0.021, 0.21, 2.2, 17], "600 K": [0.036, 0.2, 2.0, 15], "900 K": [0.4, 0.36, 1.7, 13]}, "c": {"300 K": [0.047, 0.46, 4.1, 27], "600 K": [0.062, 0.37, 3.4, 26], "900 K": [0.52, 0.55, 3.0, 24]}}, "undoped_seebeck_coefficient_microvolt_per_K": {"300 K": -116, "600 K": -31, "900 K": -1}, "undoped_seebeck_coefficient_with_scattering_by_density_of_states_microvolt_per_K": {"300 K": -590, "600 K": -300, "900 K": -169}, "undoped_seebeck_coefficient_by_axis_microvolt_per_K": {"a": {"300 K": 417, "600 K": 333, "900 K": 311}, "b": {"300 K": -458, "600 K": -288, "900 K": -254}, "c": {"300 K": -369, "600 K": -204, "900 K": -133}}, "undoped_conductivity_over_relaxation_time_1e18_per_ohm_m_s": {"300 K": 0.00012, "600 K": 0.052, "900 K": 0.5}, "undoped_conductivity_over_relaxation_time_by_axis_1e18_per_ohm_m_s": {"a": {"300 K": 0.00012, "600 K": 0.056, "900 K": 0.56}, "b": {"300 K": 7.6e-05, "600 K": 0.039, "900 K": 0.41}, "c": {"300 K": 0.00015, "600 K": 0.061, "900 K": 0.54}}, "undoped_carriers_of_each_sign_per_cm3": {"300 K": 970000000000000.0, "600 K": 5e+17, "900 K": 5.8e+18}, "fermi_level_below_the_valence_band_top_eV": {"300 K": [-0.1, -0.03, 0.04, 0.21], "600 K": [-0.24, -0.13, -0.01, 0.2], "900 K": [-0.29, -0.24, -0.07, 0.18]}, "conductivity_mass_in_electron_masses": {"300 K": [0.57, 0.57, 0.59, 0.71], "600 K": [0.63, 0.63, 0.64, 0.75], "900 K": [0.69, 0.69, 0.7, 0.81]}, "seebeck_mass_in_electron_masses": {"300 K": [1.5, 1.5, 1.6, 1.5], "600 K": [1.6, 1.6, 1.6, 1.4], "900 K": [1.5, 1.5, 1.5, 1.3]}, "highest_power_factor_over_relaxation_time_1e10_W_per_m_K2_s": {"300 K": 15, "600 K": 34, "900 K": 49}, "doping_at_that_power_factor_per_cm3": {"300 K": 2e+20, "600 K": 3e+20, "900 K": 4e+20}, "seebeck_coefficient_at_that_power_factor_microvolt_per_K": {"300 K": 133, "600 K": 157, "900 K": 170}, "gap_of_these_bands_eV": 0.52}, "structure": {"cell": {"a": 7.948, "b": 5.825, "c": 5.666}, "sites": [["Au", "4a", 0.0016, 0.2494, 0], ["As", "4a", 0.0988, 0.1393, 0.4011], ["S", "4a", 0.0871, 0.6406, 0.1033]], "relaxed_in": "r²SCAN+rVV10", "starting_structure": "a calculated one from the Alexandria database"}, "ground_state": {"method": "r²SCAN+rVV10", "program": "dft", "energy_above_hull_meV_per_atom": 5, "magnetic_order": "none"}, "notes_on_the_results": {"notes": ["The undoped crystal's own electrons and holes change the coefficient by 10 μV/K or more up to 10¹⁸ per cm³ at 600 K and up to 10¹⁹ at 900 K, and the second set's often at heavier doping and lower temperature too. Those values hang on the gap, and on giving electrons and holes the same relaxation time. r²SCAN usually makes a gap too narrow. HSE06 gives these bands a gap of 0.84 eV.", "The bands have a gap of 0.52 eV, against a gap of 0.54 eV without spin–orbit coupling.", "Within 0.3 eV of their top, the valence bands have maxima at a point near k = (0, 0.05, 0.31) (2 valleys), at a point near k = (0, 0.32, 0) (2 valleys, in one spin–orbit branch, 0.02 eV lower) and at a point near k = (0, 0.32, 0) (2 valleys, in one spin–orbit branch, 0.09 eV lower). Here k is in the reciprocal axes of the conventional cell. Valleys with a barrier of under 15 meV between them count as one. Where the coupling parts the spins, a valley that is named for a point may lie beside it.", "The remaining notes are on the crystal's structure and ground state.", "At its size, the gap in r²SCAN+rVV10 is typically 20 to 40% too narrow, by our tests, and can be under half the real one."]}, "run_times": {"this_property": ["r²SCAN single point, 2 runs (12 atoms): 13 s (36 k-points) and 23 s (150 k-points) on 4 vCPUs (AMD EPYC).", "r²SCAN single point with band energies (12 atoms, 96 k-points, bands at 116 k-points): 12 s on 16 vCPUs (AMD EPYC).", "r²SCAN single point with band energies, 5 runs (12 atoms, 96 k-points): from 18 s (bands at 10 k-points) to 25 s (bands at 22 k-points) on 4 vCPUs (AMD EPYC), summing to 99 s.", "r²SCAN+SOC single point with band energies, 4 runs (12 atoms, 72 k-points): from 30 s (bands at 36 k-points) to 74 s (bands at 169 k-points) on 16 vCPUs (AMD EPYC), summing to 3.9 min.", "BoltzTraP2, band interpolation and Boltzmann transport (12 atoms, 16 bands, 416 irreducible k-points): 5 s on 4 vCPUs (AMD EPYC).", "BoltzTraP2, band interpolation and search for valleys (12 atoms, 16 bands, 416 irreducible k-points): 3 s on 4 vCPUs (AMD EPYC).", "Together these used 75 vCPU-minutes."]}}